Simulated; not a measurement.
{"material": "amorphous Si₇₅Zr₂₅ oxynitride with 62% N", "nominal_atomic_percent": {"N": 37.46, "O": 22.96, "Si": 29.68, "Zr": 9.89}, "how_its_cells_were_made": "The learned potential PET-MAD-S 1.6 cooled 6 melts of about 101 atoms (starting temperature 3600 to 4200 K) at 80 to 92 K/ps, with its pressure corrected to DFT's, to 45% of their starting temperature, and then to 300 K in a few ps. VASP, in r²SCAN+rVV10 without spin, then relaxed each glass's atoms and volume at 0 K. Springs kept the hot anions from pairing. So fast a quench leaves more disorder than a real glass has, and the composition may really crystallise or unmix.", "cell": "Number 1 of 6. One cell's values scatter about the glass's.", "atoms_in_the_cell": {"N": 38, "O": 23, "Si": 30, "Zr": 10}, "structure": {"method": "A learned potential's quench, last relaxed in r²SCAN+rVV10 by our DFT code.", "cubic_cell_side_angstrom": 10.663, "positions_angstrom": {"N": [[3.08, 5.08, 1.71], [8.21, 6.16, 1.72], [7.65, 0.15, 7.83], [3.88, 2.58, 7.31], [4.71, 10.41, 7.65], [1.13, 8.32, 10.53], [1.43, 0.5, 0.86], [0.13, 1.85, 9.57], [6.82, 3.66, 1.03], [3.24, 1.21, 9.38], [4.92, 5.99, 5.03], [2.24, 6.42, 5.43], [9.17, 3.52, 4.87], [0.89, 4.7, 3.49], [9.4, 6.37, 7.71], [7.38, 8.0, 8.87], [5.99, 0.31, 10.23], [4.58, 1.44, 5.05], [10.34, 4.22, 9.13], [4.14, 9.37, 10.35], [2.4, 1.77, 3.27], [3.37, 6.66, 10.13], [8.66, 10.38, 10.37], [4.83, 10.07, 2.34], [1.15, 3.2, 1.06], [10.27, 1.38, 3.08], [1.34, 6.24, 8.35], [7.95, 2.38, 9.58], [5.18, 3.48, 9.71], [2.34, 8.95, 8.49], [6.86, 8.62, 0.93], [0.1, 7.41, 2.54], [7.21, 4.89, 3.81], [5.46, 6.14, 1.41], [0.62, 4.31, 6.39], [7.48, 1.99, 3.86], [9.39, 7.47, 10.29], [2.59, 10.64, 6.2]], "O": [[3.64, 2.22, 1.01], [9.99, 9.66, 1.93], [2.45, 3.92, 9.37], [6.55, 3.67, 6.15], [4.15, 8.11, 6.59], [3.0, 3.77, 4.99], [3.86, 8.37, 4.18], [0.14, 1.51, 5.86], [6.62, 9.91, 5.29], [8.77, 8.73, 6.5], [10.61, 10.07, 8.02], [3.99, 5.36, 7.84], [9.7, 6.66, 5.06], [6.67, 7.52, 3.43], [7.54, 5.12, 9.39], [4.9, 3.15, 3.22], [3.24, 7.89, 1.67], [9.08, 3.75, 2.32], [7.21, 6.83, 5.94], [1.89, 9.57, 3.06], [9.24, 2.53, 7.31], [0.53, 5.66, 0.84], [10.59, 9.6, 4.55]], "Si": [[0.25, 8.97, 3.07], [3.29, 9.39, 7.15], [3.93, 1.05, 6.58], [3.49, 9.05, 2.78], [8.29, 6.54, 9.14], [10.21, 3.03, 6.07], [2.18, 1.85, 1.57], [0.9, 3.36, 10.05], [9.46, 2.74, 8.91], [2.84, 8.28, 10.05], [8.09, 8.76, 10.34], [3.68, 2.54, 4.05], [7.41, 3.48, 4.81], [6.78, 7.12, 1.81], [3.83, 2.78, 8.98], [4.52, 0.07, 9.37], [6.84, 3.69, 10.0], [0.13, 5.23, 7.79], [7.65, 4.61, 2.08], [9.12, 2.48, 3.45], [1.47, 4.71, 1.88], [3.7, 7.14, 5.25], [6.46, 6.31, 4.49], [7.54, 0.67, 9.5], [3.85, 6.45, 1.14], [5.5, 9.71, 0.77], [1.68, 4.94, 5.01], [2.82, 5.64, 8.9], [0.09, 7.27, 0.82], [8.79, 7.11, 6.26]], "Zr": [[5.99, 0.47, 3.93], [1.29, 0.52, 4.48], [0.3, 8.05, 8.6], [9.74, 5.75, 3.32], [4.65, 4.33, 6.33], [6.56, 9.15, 7.17], [1.48, 0.2, 9.53], [9.33, 10.66, 6.68], [10.07, 0.77, 1.13], [4.77, 3.83, 1.3]]}}, "density": {"method": "The volume that VASP's r²SCAN+rVV10 gave after the learned potential's quench.", "known_error": "It was 4% from the measured density (root mean square) in 45 oxide glasses and dense films.", "g_per_cm3": 3.64}, "thermal_conductivity": {"method": "Calculated by the harmonic theory of Allen and Feldman, in r²SCAN+rVV10 without spin, by our plane-wave PAW DFT code. That relaxed the cell's atoms again at its volume, to 0.003 eV/Å, and found its force constants by perturbation theory, at 500 eV and Γ. They were interpolated to 4×4×4 wavevectors, with the long-ranged forces of the Born charges. A mode's diffusivity sums its couplings to the others by the heat flux, and we gave that sum's delta function a Gaussian's standard deviation of 1.6 meV, which is four spacings of the lower half of the modes. The modes have Bose–Einstein statistics, and the structure is frozen at every temperature. Anharmonicity, the long free paths of sound waves, any electrons' heat and a film's interfaces are left out.", "known_error": "It usually reads low, and it failed its check on films. For about 55 bulk oxide glasses at room temperature, it gave a median 0.8 of the measured value, and 0.65 to 1.1 for eight in ten. About a quarter of those were measured as diffusivities, which we multiplied by our own heat capacities. For 19 oxide and nitride films the median was 0.8 too, but that range was 0.5 to 1.6, and it predicted the changes between one laboratory's films no better than assuming none. In–Zn and In–Ga–Zn oxides read 0.45 to 0.75, and no oxide of Hf or Zr could be checked. Other temperatures are nearly unchecked, and the cold values can be much lower still, as Si₃N₄'s was at 100 K.", "at_300_k_w_per_m_k": 0.947, "along_x_y_and_z_at_300_k_w_per_m_k": [0.92, 0.973, 0.948], "by_temperature_w_per_m_k": {"100 K": 0.396, "150 K": 0.594, "200 K": 0.745, "250 K": 0.859, "300 K": 0.947, "400 K": 1.07, "500 K": 1.14, "600 K": 1.19}}, "dielectric_response": {"method": "Perturbation theory in r²SCAN+rVV10 by our DFT code, on a shifted 2×2×2 mesh, with the ions' part from the harmonic modes at Γ. One soft mode can dominate that part in a cell.", "known_error": "These weren't themselves checked against measurements. In 356 oxide cells both constants were a median 2% above those of a method in VASP, whose static constant erred by about 25% against measured oxides. That one was 1.6 to 1.8 times too high for five of nine films with much La or Zr, and only 0.4 to 0.6 of the four highest measured constants, those of Nb₂O₅, SrTa₂O₆, LaLuO₃ and a bismuth borate.", "electronic_dielectric_constant": 4.28, "static_dielectric_constant": 11.6, "mean_born_charges_e": {"N": -2.55, "O": -2.23, "Si": 3.39, "Zr": 4.68}}, "run_times": ["r²SCAN+rVV10 relaxation, perturbation theory with a field and Allen–Feldman sums in our DFT code (101 atoms): 387 s on 16 vCPUs (AMD EPYC)."]}